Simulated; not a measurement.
{"formula": "HoBiI6", "space_group": "C2", "property": "one free layer's structure and bands, and the energy to peel it off the crystal", "method": {"name": "r²SCAN+rVV10, with HSE06 for the gap that is marked so", "program": "our DFT code", "known_error": "In our tests its exfoliation energies lay within the wide scatter of measurements for three crystals and 35% under the one measurement for a fourth, the gaps of 11 monolayers were on average a fifth narrower than tunnelling spectra give on a substrate (which itself narrows them), and the ionisation energies of three dichalcogenides were within 0.15 eV of the usual values on a substrate, so that with the narrow gaps their affinities came out 0.4 to 0.6 eV too large, while wide-gap BN's ionisation energy was 1.5 eV too small. Those tests were all without HSE06."}, "notes": ["The band edges leave out the 4f levels of Ho, which may really lie in the gap and set the ionisation energy or the affinity.", "The layer's values leave out spin–orbit coupling, which can narrow a gap by up to about 1 eV, and move its edges, where they have Bi or I states.", "The shortest contact between the crystal's layers is I–I.", "The layer was relaxed with about 14 Å of vacuum between its images, keeping its symmetry, and wasn't tested for distortions or unstable vibrations. Its cell is converged to about 0.3% by its stress, with any steps made between relaxations in fixed cells.", "The space group and the ground state are the bulk crystal's, as are the sizes of the errors in the later notes, though their warnings about the method hold for the layer too.", "The remaining notes are on the crystal's structure and ground state.", "Ho is calculated as trivalent, with its 4f electrons held in the core, so their moment and levels are left out. Its PAW file is pslibrary's, regenerated with an added f projector that was set by agreement with VASP.", "Without spin–orbit coupling, the gap in r²SCAN+rVV10 of a compound of Pb, Bi or Po can be far wider than the real one, as it is in PbTe and Bi₂Te₃.", "With spin–orbit coupling a gap in r²SCAN+rVV10 is usually too narrow, so it needn't be nearer the real one than the gap without.", "The ground state's values with spin–orbit coupling are our DFT code's without it, plus the changes that VASP finds in r²SCAN, since our DFT code can't add it with our PAW files that hold 4f electrons in the core."], "caution": "Some of these results are doubtful; see the notes after them.", "values": {"exfoliation_energy_meV_per_Å2": 11.3, "exfoliation_energy_meV_per_atom": 69, "exfoliation_energy_from_a_better_stacking_meV_per_Å2": 11.6, "layer_band_gap_eV": 3.43, "layer_gap_is_direct": null, "layer_least_direct_gap_eV": 3.45, "layer_least_direct_gap_at": "a point 0.4 of the way from Γ to K", "layer_band_gap_hse06_eV": 3.87, "layer_ionisation_energy_eV": 6.78, "layer_electron_affinity_eV": 3.35, "layer_magnetic_order_without_4f_moments": "none", "layer_thickness_between_outermost_nuclei_Å": 3.53, "layer_strain_when_freed_percent": 0.3, "layer_spacing_in_the_crystal_Å": 6.97, "shortest_contact_between_layers_Å": 4.23}, "structure": {"free_layer": {"layer_group_in_its_standard_setting": "p312", "cell": {"a": 7.541, "b": 7.541, "gamma": 120.0}, "columns": ["element", "x", "y", "height_Å"], "atoms": [["Ho", 0.0, 0.0, 0.0], ["Bi", 0.3333, 0.6667, 0.0], ["I", 0.0043, 0.6786, -1.765], ["I", 0.3214, 0.3257, -1.765], ["I", 0.6743, 0.9957, -1.765], ["I", 0.0043, 0.3257, 1.765], ["I", 0.3214, 0.9957, 1.765], ["I", 0.6743, 0.6786, 1.765]], "relaxed_in": "r²SCAN+rVV10"}, "bulk_crystal": {"cell": {"a": 7.518, "b": 13.02, "c": 7.403, "beta": 109.6}, "sites": [["Ho", "2a", 0, 0, 0], ["Bi", "2a", 0, 0.6667, 0], ["I", "4c", 0.2432, 0.8373, 0.2554], ["I", "4c", 0.2428, 0.0005, 0.7491], ["I", "4c", 0.2468, 0.162, 0.2521]], "relaxed_in": "r²SCAN+rVV10", "starting_structure": "a calculated one from the Open Quantum Materials Database"}}, "ground_state": {"method": "r²SCAN+rVV10", "program": "our DFT code", "energy_above_hull_meV_per_atom": 3, "magnetic_order_without_4f_moments": "none"}, "notes_on_the_results": {"notes": ["By an estimate from runs of rigid layers, the crystal would gain 0.3 meV/Å² by sliding its layers to another stacking.", "The layer's gap comes out indirect, with its valence top at a point 0.4 of the way from Γ to K and its conduction bottom at a point 0.6 of the way from Γ to K, but by under 0.1 eV, too little for the method to settle.", "In HSE06, by our DFT code, at the same positions and without spin–orbit coupling, the layer's gap is 3.87 eV, direct or nearly so. The crystal's gap in HSE06 is 3.47 eV.", "The remaining notes are on the crystal's structure and ground state.", "The ground state's band edges weren't searched for again with spin–orbit coupling, so its gap with that may be too wide."]}, "run_times": {"this_property": ["Our DFT code, r²SCAN+rVV10 single point, 8 runs (8 atoms): from 14 s (9 k-points, cell with vacuum) to 35 s (36 k-points) on 4 vCPUs (Intel Xeon), summing to 2.9 min.", "Our DFT code, r²SCAN+rVV10 relaxation in a fixed cell, 4 runs (8 atoms, 9 k-points, cell with vacuum, 4 steps): 22 to 27 s each on 4 vCPUs (Intel Xeon), summing to 98 s.", "Our DFT code, r²SCAN+rVV10 single point with band energies, 2 runs (8 atoms, 9 k-points, cell with vacuum): 17 s (bands at 32 k-points) and 27 s (bands at 25 k-points) on 16 vCPUs (Intel Xeon).", "Our DFT code, r²SCAN+rVV10 single point with band energies (8 atoms, 9 k-points, bands at 12 k-points, cell with vacuum): 27 s on 4 vCPUs (Intel Xeon).", "Our DFT code, HSE06 single point with band energies (8 atoms, 12 k-points, bands at 3 k-points, cell with vacuum): 2.5 min on 32 vCPUs (Intel Xeon).", "Our DFT code, HSE06 single point with band energies (8 atoms, 3×3×3 k-mesh, bands at 7 k-points): 4.2 min on 16 vCPUs (Intel Xeon).", "Together these used 2.9 vCPU-hours."]}}